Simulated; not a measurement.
{"formula": "Li3GaAl2O6", "space_group": "C2/m", "property": "Bader charges", "method": {"name": "r²SCAN, with Bader's analysis of the density", "program": "our DFT code", "known_error": "In our tests on over 100 crystals, our DFT code's and VASP's mean charges of an element differed by 0.01 e in the median, and by about 0.3 e at most, in perchlorates, where our DFT code's match a calculation with all the electrons."}, "notes": ["A Bader charge is not an oxidation state: in a salt it's usually smaller, and in an alloy it also counts how the atoms share the space.", "Our own script averages the atoms' charges, and gives any maximum of the density on a bond between two like atoms of a non-metal or metalloid to those atoms.", "The remaining notes are on the crystal's structure and ground state.", "The gap in r²SCAN is typically 20 to 30% too narrow, by our tests."], "structure": {"cell": {"a": 4.911, "b": 8.507, "c": 5.025, "beta": 109.02}, "sites": [["Li", "2a", 0, 0, 0], ["Li", "4g", 0, 0.3322, 0], ["Ga", "2d", 0, 0.5, 0.5], ["Al", "4h", 0, 0.1667, 0.5], ["O", "4i", 0.2293, 0, 0.719], ["O", "8j", 0.2444, 0.3283, 0.7179]], "relaxed_in": "r²SCAN", "starting_structure": "a calculated one from the Alexandria database"}, "values": {"mean_charges_e": {"Li": 0.9, "Ga": 1.96, "Al": 2.58, "O": -1.64}, "mean_basin_volumes_Å3": {"Li": 2.9, "Ga": 6.7, "Al": 3.1, "O": 12.9}}, "ground_state": {"method": "r²SCAN", "program": "our DFT code", "energy_above_hull_meV_per_atom": 21, "magnetic_order": "none"}, "run_times": {"this_property": ["Our DFT code, r²SCAN single point with Bader charges (12 atoms, 448 k-points): 22 s on 4 vCPUs (Intel Xeon)."]}}